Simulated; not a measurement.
{"formula": "Sn3F8", "space_group": "P2_1/c", "property": "orbital make-up of the electronic states", "method": {"name": "r²SCAN+rVV10, with Löwdin's projections of the states", "program": "our DFT code", "known_error": "In our tests on 61 crystals, our DFT code and VASP agreed within 0.05 eV on a centre and 1 point on a share nine times in ten, but another choice of orbitals often changes a share by 10 to 60% of itself, and typically moves a centre by 0.1 eV, or by 0.3 for an early metal's d and 0.7 for a metal's p."}, "notes": ["Our DFT code projects the states on free atoms' orbitals, made orthogonal by Löwdin's method, and our own script averages over energy, so counts and shares are approximate.", "A shell's centre is the mean energy of the middle 80% of its filled states, over all its element's atoms, and its marks are the means around their 10% and 90% points. Its count includes its share of the bonds, so a formally empty shell has one too.", "What a shell has below the lowest energy that is counted, as in the 2s bands of N, O and F, is left out, so its count can be short.", "Energies are from the valence-band top, and states are counted down to −12 eV, or −17 for Sn 5s. A shell may have gaps between its marks, so its centre is a mean and needn't be a level. Weight in a distant band can pull a mark far out, and the centre too.", "The shares of the highest filled and the lowest empty state are means over any states that are degenerate with them. Those within 0.3 eV can differ, since a flatter band nearby can outweigh that state.", "The rest of the states lies in shells that aren't named, such as most elements' outer s, or in no orbital, as between the atoms.", "These states are calculated without spin–orbit coupling, which would split Sn 5p.", "The remaining notes are on the crystal's structure and ground state.", "The gap of a halide in r²SCAN+rVV10 is typically 25 to 35% too narrow, by our tests."], "structure": {"cell": {"a": 5.044, "b": 5.278, "c": 13.371, "beta": 112.07}, "sites": [["Sn", "2a", 0, 0, 0], ["Sn", "4e", 0.3165, 0.0501, 0.3326], ["F", "4e", 0.086, 0.1115, 0.753], ["F", "4e", 0.1114, 0.1813, 0.4458], ["F", "4e", 0.2696, 0.6917, 0.4551], ["F", "4e", 0.3052, 0.0408, 0.1441]], "relaxed_in": "r²SCAN+rVV10", "starting_structure": "a calculated one from the Materials Project"}, "values": {"filled_shells": {"Sn 5s": {"electrons_per_atom": 1.3, "centre_eV": -3.42, "lower_mark_eV": -7.9, "upper_mark_eV": -0.2}, "Sn 5p": {"electrons_per_atom": 0.8, "centre_eV": -4.07, "lower_mark_eV": -6.1, "upper_mark_eV": -0.3}, "F 2p": {"electrons_per_atom": 5.6, "centre_eV": -3.88, "lower_mark_eV": -6.1, "upper_mark_eV": -2.8}}, "shares_within_0.3_eV_of_the_valence_band_top_percent": {"Sn 5s": 51, "F 2p": 30, "Sn 5p": 18, "the rest": 2}, "shares_within_0.3_eV_of_the_conduction_band_bottom_percent": {"Sn 5p": 37, "Sn 5s": 34, "F 2p": 18, "the rest": 11}, "shares_of_the_highest_filled_state_percent": {"Sn 5s": 50, "F 2p": 29, "Sn 5p": 19, "the rest": 1}, "shares_of_the_lowest_empty_state_percent": {"Sn 5p": 44, "Sn 5s": 28, "F 2p": 16, "the rest": 12}}, "ground_state": {"method": "r²SCAN+rVV10", "program": "our DFT code", "energy_above_hull_meV_per_atom": 0, "magnetic_order": "none"}, "run_times": {"this_property": ["Our DFT code, r²SCAN+rVV10 single point with density of states (22 atoms, 75 k-points, 605-point k-mesh for the density of states): 36 s on 16 vCPUs (AMD EPYC)."]}}